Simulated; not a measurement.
{"formula": "SrMoO4", "space_group": "I4_1/a", "property": "a calculation that gave no result", "of": {"calculation": "a search for hops corrected by DFT", "settings": {"ion": "Sr", "by": "interstitial", "directions": 1}}, "method": {"name": "a search for hops corrected by DFT, for the crystal as relaxed in r²SCAN", "program": "UPET 0.3.1, and the DFT code"}, "notes": ["The remaining notes are on the crystal's structure and ground state.", "In a wide-gap oxide of Ti, V, Nb, Ta, Mo or W, the gap in r²SCAN is typically 0 to 15% below the measured edge of absorption, by our tests."], "caution": "The crystal's structure or ground state is in some doubt; see the notes after the results.", "structure": {"origin_choice": 2, "cell": {"a": 5.411, "c": 11.984}, "sites": [["Sr", "4a", 0, 0.25, 0.125], ["Mo", "4b", 0, 0.25, 0.625], ["O", "16f", 0.1379, 0.0137, 0.7065]], "relaxed_in": "r²SCAN", "starting_structure": "a measured one from the Crystallography Open Database"}, "ground_state": {"method": "r²SCAN", "program": "dft", "energy_above_hull_meV_per_atom": 0, "magnetic_order": "none"}, "notes_on_the_results": {"notes": ["No barrier is given for interstitial Sr, since one candidate hop's saddle wasn't reached or wasn't sought, and the learned potential's rough energy halfway along it leaves open that this hop gives a lower path. The search ran in the learned potential PET-MAD, in a supercell of 96 atoms that repeats every 10.8 Å, with the crystal's lattice held. The interstitial is made by adding Sr²⁺, against a uniform background charge. As the potential relaxes it, without DFT, the interstitial is at (0.00, 0.75, 0.62), with 6 O at 2.31 to 2.46 Å, 1 more O at 3.03 Å and 3 Mo at 3.07 to 3.15 Å. Energies are counted from the interstitial's lowest form, and the potential's values, with the same correction for the cell's size, are in brackets. Those, and the lengths of the hops, come from structures that the potential relaxed and DFT didn't. The hop calculated in r²SCAN is one in which 2 atoms move together, by 2.73 and 2.69 Å, with its saddle at 0.39 eV (0.36). The potential's own energies, on structures that it relaxed and DFT didn't, give 0.36 eV. Taken as they stand, DFT's give a path along a, or along a like direction in a separate row at 0.39 eV, which includes +0.01 eV for the cell's size, from structures that the potential relaxed and DFT didn't. That figure fails a check, so it may be far off, and doesn't count as a value. In the supercell the potential has 0.36 eV for the saddle that limits its own easiest path, and on the same structures, with no atom moved, a second potential, PET-OMat, has 0.33 eV.", "The remaining notes are on the crystal's structure and ground state.", "Learned potentials relaxed some other structures of this formula and put them higher, and DFT didn't calculate them, so one may still be lower."]}, "run_times": {"this_calculation": ["The learned potential PET-MAD, relaxations and nudged elastic bands for an interstitial's hops (97 atoms, at least 9 paths, minima and saddles relaxed again with 193 atoms): 44 min on 16 vCPUs (AMD EPYC).", "The learned potential PET-MAD, finite-difference Hessian to precondition DFT's steps, 2 runs (97 atoms): 80 s to 1.7 min each on 4 vCPUs (Intel Xeon).", "r²SCAN single point, 4 runs (97 atoms, 1 k-point, charged cell): 32 to 40 s each on 4 vCPUs (AMD EPYC), summing to 2.4 min.", "Together these used 12 vCPU-hours."]}}